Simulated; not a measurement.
{"subject": "Diffusion of one Ag adatom at an A step (with a square microfacet) of Co(0001)", "series": ["Adatoms at an A step (with a square microfacet) of Co(0001), in which the adatom changes", "Ag adatoms at an A step (with a square microfacet) of metals' close-packed faces, in which the substrate's metal changes"], "substrate": "The cell has Co₁₀₈ and one adatom, in 7.55 × 17.90 Å at 90°, and is 24.5 Å high. It was cut from the hcp crystal (a = 2.516 Å in RPBE, and r²SCAN+rVV10's c/a of 1.626), with close-packed rows along x, and its lowest 54 atoms are held. The slab is the vicinal (1 0 -1 8) face, whose straight steps have no kinks and lie only four or five rows apart. In RPBE the slab's moments of over 0.3 μB are all parallel. The clean slab was relaxed in each semilocal method, also from one random shake, which found nothing lower by over 0.02 eV. No other reconstruction was tried, whatever the real face does.", "method": {"RPBE": "Plane-wave PAW in the DFT code, with a cutoff of 420 eV (the middle of a smooth one), 4 × 2 k-points shifted off Γ, Gaussian smearing of 0.15 eV extrapolated to zero, and a dipole correction. Spin is collinear, with a free moment. Each site and saddle is converged to 0.03 eV/Å on DFT's own forces, and each saddle's DFT curvature along its path is negative or nearly zero, unless a doubt says otherwise. Forces had an SCF tolerance of 1e-6 eV an atom, which is looser than the default. Each energy had the default, and the program's search for lower electronic states. In a magnetic slab that search keeps the order of the slab's moments.", "r²SCAN+rVV10": "Converged in the same way at its own lattice constant (-2.1%), with a cutoff of 510 eV. Its points began at RPBE's, and it had no search of its own for other sites or paths.", "search": "The learned potential PET-OMat-S v1.0.0, corrected to this case's 38 RPBE points, proposed the structures. From 16 unlike places it found 6 sites and traced 4 paths between sites, and 3 exchanges with one surface atom, of which DFT followed the lowest if it came within about 0.6 eV of the hops. Every energy here is DFT's, but which sites a saddle joins, and the stability of each point in other directions, rest on that corrected potential.", "left_out": "The energies have no zero-point or thermal part, and no spin–orbit coupling. The cell is neutral, and the surface has no defects but those named."}, "known_errors": ["Against 5 measured barriers along steps, r²SCAN+rVV10's median error is 35% (0.27 eV), and against 10 measured Ehrlich–Schwoebel barriers it is 0.15 eV (120% of their mean size), with 0.68 eV the worst. PBEsol's are 39% and 136%, and RPBE's 30% and 98%. Always guessing the median measured value would err by 18% and 0.05 eV (44%), so both miss our marks. It was noticed afterwards that one measured descent probably counts from a trap at the step's brink. Counted so, r²SCAN+rVV10's median error falls to 0.10 eV (85%), which still misses. Real steps have kinks, at which descent can be easier. On flat faces, mostly of metals, r²SCAN+rVV10's barriers have a median error of 26% against 87 measurements, which misses our mark of 20%.", "Against 26 measured adsorption energies of metal atoms, nearly all on metals, r²SCAN+rVV10's median error is 26% (0.53 eV; always guessing the measured median gives 15%), and it binds too strongly in 21. That misses our mark of 10%.", "A harder search from other starts, begun on another potential, was made for 7 random cases of this sort (1 slower one had not ended, and may do worse). It changed none of 27 barriers by over 0.03 eV, and 1 more had a value in only one of the searches. Rearranged structures are only met by chance, and it met one over 0.1 eV below the usual search's lowest in none of those cases.", "In 4 random cases at steps, one more layer with a finer k-mesh and more vacuum changed barriers by a mean of 0.02 eV (4% of their mean size) and at most 0.05 eV, and adsorption energies by a mean of 0.01 eV (1% or less of their mean size) and at most 0.01 eV. It changed one case's Ehrlich–Schwoebel barriers by more, from +0.09 to -0.06 eV by a hop, and from -0.07 to -0.16 by exchange. Wider terraces weren't tried. "], "meanings": "An adsorption energy is from the clean slab and the free atom, and is negative where the atom binds. The terrace's hop runs along the step, between the first and second rows behind the edge's own. A barrier for descending counts from the lowest site at the brink, or from the terrace's if the brink has none. An Ehrlich–Schwoebel barrier is the descent's saddle less that of the terrace's hop. In an exchange the adatom takes the place of an atom of the edge, and pushes it out to the step's foot. Exchange on the terrace and along the foot isn't covered, though on some (100) faces it is the terrace's easier move.", "energies_eV": {"barrier for hopping on the terrace": {"RPBE": 0.042, "r²SCAN+rVV10": 0.05}, "barrier for hopping along the step's foot": {"RPBE": 0.133, "r²SCAN+rVV10": 0.153}, "barrier for descending by a hop": {"RPBE": 0.379, "r²SCAN+rVV10": 0.57}, "Ehrlich–Schwoebel barrier, by a hop": {"RPBE": 0.313, "r²SCAN+rVV10": 0.534}, "barrier for descending by exchange": {"RPBE": 0.743, "r²SCAN+rVV10": 0.522}, "Ehrlich–Schwoebel barrier, by exchange": {"RPBE": 0.676, "r²SCAN+rVV10": 0.486}, "energy at the step's foot, from the terrace": {"RPBE": -0.327, "r²SCAN+rVV10": -0.408}, "adsorption energy at the step's foot": {"RPBE": -2.276, "r²SCAN+rVV10": -3.226}}, "rates_per_second": {"about": "At 25, 100, 250 and 400 °C, for crossing one copy of that saddle from the site that its barrier counts from, by transition-state theory with no tunnelling or recrossing. Every method takes RPBE's prefactors, which treat the adatom alone, on a held slab, as a quantum harmonic oscillator. The prefactors haven't been checked against measurements, and an error of 0.1 eV in a barrier changes a rate 49-fold at 25 °C and 5.6-fold at 400 °C.", "hopping on the terrace": {"prefactor": "8.1e11, 8.1e11, 8.1e11, 8.1e11 (from vibrations of 1.0, 1.4 and 3.6 THz at the site, and 1.7 and 3.7 THz across the saddle)", "RPBE": "1.6e11, 2.2e11, 3.2e11, 3.9e11", "r²SCAN+rVV10": "1.2e11, 1.7e11, 2.7e11, 3.4e11"}, "hopping along the step's foot": {"prefactor": "1.9e12, 1.9e12, 1.9e12, 1.9e12 (from vibrations of 1.6, 2.5 and 3.3 THz at the site, and 2.0 and 3.5 THz across the saddle)", "RPBE": "1.0e10, 3.0e10, 9.7e10, 1.9e11", "r²SCAN+rVV10": "4.8e9, 1.6e10, 6.2e10, 1.3e11"}, "descending by a hop": {"prefactor": "9.5e11, 9.4e11, 9.4e11, 9.4e11 (from vibrations of 1.2, 1.2 and 3.6 THz at the site, and 1.7 and 3.5 THz across the saddle)", "RPBE": "3.7e5, 7.2e6, 2.1e8, 1.4e9", "r²SCAN+rVV10": "2.2e2, 1.9e4, 3.0e6, 5.1e7"}, "descending by exchange": {"prefactor": "8.1e11, 8.1e11, 8.1e11, 8.1e11 (assumed to be that for hopping on the terrace, so these rates may be tenfold off or more)", "RPBE": "2.2e-1, 7.5e1, 5.7e4, 2.2e6", "r²SCAN+rVV10": "1.2e3, 7.2e4, 7.6e6, 1.0e8"}}, "sites_and_saddles_in_RPBE": {"terrace site": {"nearest_neighbours_A": "2 Co at 2.64, 1 Co at 2.73", "distance_beyond_the_edge's_row_A": -2.68, "height_over_the_edge's_row_A": 2.28, "most_displaced_atom_of_the_slab": "Co, by 0.03 Å", "adatom's_Bader_charge_e": -0.03, "adatom's_Hirshfeld_moment_muB_along_the_top_layer's": 0.01, "change_in_the_work_function_eV": -0.27, "atoms_around_the_adatom_A": "Ag 0.00 0.00 0.00; Co 1.27 1.04 -2.06; Co -1.28 1.04 -2.06; Co 0.00 -1.09 -2.51; Co 0.00 3.10 -1.59; Co 2.51 -1.08 -2.51; Co -2.51 -1.08 -2.51"}, "saddle on the terrace": {"energy_over_the_terrace_site_eV": 0.042, "nearest_neighbours_A": "1 Co at 2.59, 1 Co at 2.61, 1 Co at 3.03, 1 Co at 3.11", "distance_beyond_the_edge's_row_A": -3.2, "height_over_the_edge's_row_A": 2.29, "most_displaced_atom_of_the_slab": "Co, by 0.05 Å", "adatom's_Bader_charge_e": -0.02, "adatom's_Hirshfeld_moment_muB_along_the_top_layer's": 0.0, "change_in_the_work_function_eV": -0.27, "adatom's_rough_share_of_the_motion_along_the_path": 0.99, "atoms_around_the_adatom_A": "Ag 0.00 0.00 0.00; Co 0.58 1.59 -1.97; Co -0.71 -0.58 -2.44; Co 1.79 -0.56 -2.37; Co -1.93 1.52 -1.91; Co 3.08 1.55 -1.94; Co 0.56 -2.69 -2.89; Co -0.69 3.65 -1.49; Co -3.22 -0.57 -2.41"}, "site at the brink": {"energy_over_the_terrace_site_eV": -0.024, "nearest_neighbours_A": "3 Co at 2.67", "distance_beyond_the_edge's_row_A": -1.39, "height_over_the_edge's_row_A": 2.27, "most_displaced_atom_of_the_slab": "Co, by 0.02 Å", "adatom's_Bader_charge_e": -0.05, "adatom's_Hirshfeld_moment_muB_along_the_top_layer's": 0.0, "change_in_the_work_function_eV": -0.25, "atoms_around_the_adatom_A": "Ag 0.00 0.00 0.00; Co 1.26 -0.23 -2.34; Co -1.27 -0.22 -2.34; Co 0.00 1.89 -1.89; Co 0.00 -2.33 -2.79; Co 2.50 1.86 -1.87; Co -2.51 1.86 -1.87"}, "saddle of the descent by a hop": {"energy_over_the_terrace_site_eV": 0.355, "nearest_neighbours_A": "2 Co at 2.60", "distance_beyond_the_edge's_row_A": 1.24, "height_over_the_edge's_row_A": 1.92, "most_displaced_atom_of_the_slab": "Co, by 0.02 Å", "adatom's_Bader_charge_e": -0.08, "adatom's_Hirshfeld_moment_muB_along_the_top_layer's": 0.0, "change_in_the_work_function_eV": -0.17, "adatom's_rough_share_of_the_motion_along_the_path": 0.99, "atoms_around_the_adatom_A": "Ag 0.00 0.00 0.00; Co -1.26 -0.78 -2.14; Co 1.26 -0.78 -2.14; Co 0.00 -2.87 -2.60; Co -1.26 1.14 -3.64; Co 1.26 1.14 -3.64"}, "saddle of the descent by exchange": {"energy_over_the_terrace_site_eV": 0.718, "nearest_neighbours_A": "1 Co at 2.62, 1 Co at 2.65, 1 Co at 2.70, 1 Co at 2.90", "distance_beyond_the_edge's_row_A": -0.5, "height_over_the_edge's_row_A": 1.74, "most_displaced_atom_of_the_slab": "Co, by 1.39 Å, with its neighbours 1 Co at 2.21, 1 Co at 2.31, 1 Co at 2.51, 1 Co at 2.62, 1 Ag at 2.62 Å", "adatom's_Bader_charge_e": -0.16, "adatom's_Hirshfeld_moment_muB_along_the_top_layer's": 0.03, "change_in_the_work_function_eV": -0.15, "adatom's_rough_share_of_the_motion_along_the_path": 0.25, "atoms_around_the_adatom_A": "Ag 0.00 0.00 0.00; Co -0.83 2.06 -1.40; Co 1.16 -1.25 -2.04; Co -1.37 -1.19 -2.00; Co 2.31 0.83 -1.54; Co -2.76 0.80 -1.54; Co 1.13 0.67 -3.59; Co -1.35 0.69 -3.57; Co -0.11 -3.32 -2.52"}, "site at the step's foot": {"energy_over_the_terrace_site_eV": -0.327, "nearest_neighbours_A": "1 Co at 2.69, 1 Co at 2.72, 1 Co at 2.73, 2 Co at 2.75", "distance_beyond_the_edge's_row_A": 2.41, "height_over_the_edge's_row_A": 0.35, "most_displaced_atom_of_the_slab": "Co, by 0.04 Å", "adatom's_Bader_charge_e": -0.07, "adatom's_Hirshfeld_moment_muB_along_the_top_layer's": 0.01, "change_in_the_work_function_eV": -0.13, "atoms_around_the_adatom_A": "Ag 0.00 0.00 0.00; Co 0.00 1.79 -2.01; Co 1.27 -0.35 -2.38; Co -1.27 -0.35 -2.38; Co 1.26 -2.28 -0.88; Co -1.26 -2.28 -0.88; Co 2.51 1.76 -1.97; Co -2.51 1.76 -1.97; Co 0.00 -2.50 -2.93"}, "saddle along the step's foot": {"energy_over_the_terrace_site_eV": -0.194, "nearest_neighbours_A": "1 Co at 2.59, 1 Co at 2.75, 1 Co at 2.77, 1 Co at 2.78", "distance_beyond_the_edge's_row_A": 2.74, "height_over_the_edge's_row_A": 0.32, "most_displaced_atom_of_the_slab": "Co, by 0.07 Å", "adatom's_Bader_charge_e": -0.04, "adatom's_Hirshfeld_moment_muB_along_the_top_layer's": 0.0, "change_in_the_work_function_eV": -0.15, "adatom's_rough_share_of_the_motion_along_the_path": 0.97, "atoms_around_the_adatom_A": "Ag 0.00 0.00 0.00; Co -0.01 -0.69 -2.50; Co -0.01 -2.58 -0.94; Co 1.25 1.43 -2.02; Co -1.27 1.43 -2.01; Co 2.50 -0.67 -2.42; Co -2.52 -0.67 -2.42; Co 2.50 -2.58 -0.92; Co -2.51 -2.58 -0.92; Co -0.01 3.53 -1.54"}}, "clean_surface": {"work_function_eV": {"RPBE": 4.43, "r²SCAN+rVV10": 4.72}, "largest_Hirshfeld_moment_of_an_atom_muB": {"RPBE": 1.9, "r²SCAN+rVV10": 2.0}}, "free_atom": {"moment_muB": {"RPBE": 1.0, "r²SCAN+rVV10": 1.0}}, "run_times": ["r²SCAN+rVV10 relaxation of a bulk metal in the DFT code (2 atoms): 14 s on 8 vCPUs (AMD EPYC).", "r²SCAN+rVV10 relaxation of a clean slab (108 atoms): 966 s on 16 vCPUs (AMD EPYC).", "RPBE relaxation of a bulk metal in the DFT code (2 atoms): 13 s on 8 vCPUs (AMD EPYC).", "RPBE relaxation of a clean slab, 2 runs (108 atoms): 85 to 356 s each on 16 vCPUs (AMD EPYC).", "search for sites and paths on the learned potential PET-OMat-S v1.0.0 (109 atoms): 159 s on 8 vCPUs (AMD EPYC).", "RPBE single points that steer the search in the DFT code, 6 runs (109 atoms): 234 to 870 s each on 16 vCPUs (AMD EPYC, Intel Xeon, Intel Xeon 6975P-C).", "search for sites and paths on the learned potential PET-OMat-S v1.0.0, corrected to the DFT points so far, 3 runs (109 atoms): 261 to 391 s each on 8 vCPUs (AMD EPYC).", "RPBE points that settle a minimum, and its search for lower states, in the DFT code, 6 runs (109 atoms): 467 to 1,040 s each on 16 vCPUs (AMD EPYC, AMD EPYC 9755, Intel Xeon).", "RPBE points that settle a saddle, and its search for lower states, in the DFT code, 4 runs (109 atoms): 485 to 1,118 s each on 16 vCPUs (AMD EPYC, AMD EPYC 9755, Intel Xeon).", "RPBE single point of a clean slab, with the search for lower states, in the DFT code (108 atoms): 339 s on 16 vCPUs (AMD EPYC).", "RPBE states of a free atom in the DFT code (1 atoms): 10 s on 8 vCPUs (AMD EPYC).", "RPBE single points for the adatom's vibrations in the DFT code, 6 runs (109 atoms): 650 to 1,559 s each on 16 vCPUs (AMD EPYC, Intel Xeon).", "r²SCAN+rVV10 single point of a clean slab, with the search for lower states, in the DFT code (108 atoms): 1,022 s on 16 vCPUs (AMD EPYC).", "r²SCAN+rVV10 states of a free atom in the DFT code (1 atoms): 31 s on 8 vCPUs (AMD EPYC).", "r²SCAN+rVV10 points that settle a minimum, and its search for lower states, in the DFT code, 3 runs (109 atoms): 751 to 1,513 s each on 32 vCPUs (Intel Xeon).", "r²SCAN+rVV10 points that settle a saddle, and its search for lower states, in the DFT code, 4 runs (109 atoms): 760 to 2,592 s each on 32 vCPUs (AMD EPYC, Intel Xeon)."]}